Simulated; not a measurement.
{"formula": "Rb2CuCl4", "space_group": "Cmce", "property": "relaxed structure and ground state", "method": {"name": "vdW-DF-cx", "program": "VASP 6.6.1", "in_general": "The crystal is relaxed with density functional theory in VASP, a plane-wave PAW code, using vdW-DF-cx, a nonlocal van der Waals functional, with spin. DFT starts from a learned potential's guess (PET-MAD or PET-OMat) where that lies near the starting structure, and from the starting structure too where the guess goes far. A few collinear magnetic orders are tried wherever a moment survives, and the relaxation keeps the starting symmetry unless such an order lowers it. All this is at 0 K, for perfectly ordered crystals, without zero-point energy, spin–orbit coupling or a Hubbard U. VASP gives the energies, forces and stresses, and our own optimiser moves the atoms and the cell, with the stress corrected for the finite cutoff."}, "structure": {"cell": {"a": 15.688, "b": 7.022, "c": 7.022}, "sites": [["Rb", "8d", 0.3612, 0, 0], ["Cu", "4a", 0, 0, 0], ["Cl", "8d", 0.1511, 0, 0], ["Cl", "8f", 0, 0.231, 0.2309]], "relaxed_in": "vdW-DF-cx", "starting_structure": "a measured one from the Crystallography Open Database", "before_relaxation": {"space_group": "Cmce", "cell": {"a": 15.534, "b": 7.197, "c": 7.187}, "sites": [["Rb", "8d", 0.3584, 0, 0], ["Cu", "4a", 0, 0, 0], ["Cl", "8d", 0.1496, 0, 0], ["Cl", "8f", 0, 0.234, 0.232]]}}, "values": {"volume_Å3_per_atom": 27.63, "density_g_per_cm3": 3.23, "formation_energy_eV_per_atom": -1.516, "band_gap_eV": 0.31, "least_direct_gap_eV": 0.35, "magnetic_order": "antiferromagnetic", "net_spin_moment_μB_per_formula_unit": 0.0, "largest_atomic_spin_moment_μB": 0.43}, "measured": ["Measured at an unlisted temperature: a = 15.534 Å, b = 7.197 Å and c = 7.187 Å (Witteveen et al., Materials Research Bulletin 9, 345, 1974; COD 1528214). The relaxed volume is 3.7% smaller. In the measured cell, the relaxed fractional coordinates put every atom within 0.05 Å of its measured place."], "notes_on_the_results": {"notes": ["Relaxed Rb₂CuCl₄: space group Cmce, 14 atoms in the primitive cell, 27.63 Å³ per atom, 3.23 g/cm³", "Neighbours: Rb has 9 Cl (1 at 3.30, 4 at 3.31 and 4 at 3.52 Å). Cu has 6 Cl (2 at 2.29, 2 at 2.37 and 2 at 2.67 Å) [CuCl₆ octahedron, uneven bonds]. Cl1 has 1 Cu at 2.37 Å and 5 Rb (1 at 3.30 and 4 at 3.52 Å). Cl2 has 2 Cu at 2.29 and 2.67 Å (180° apart) and 4 Rb at 3.31 Å.", "Formation energy: −1.516 eV per atom, from bcc Rb (space group Im-3m), fcc Cu (space group Fm-3m) and Cl₂ molecules.", "Magnetism: antiferromagnetic, with no net moment. Spins are opposed in half of the Cu–Cu pairs at 4.97 Å and in half at 7.02 Å. The spins form (001) layers 3.5 Å apart, two up and two down. The pairs that Cl bridges at over 140° are Cu–Cl–Cu at 4.97 Å (180°), half opposed. The moments within atomic spheres, whose radii are about 0.4 of each atom's shortest bond and so grow with it, are Cu ±0.43, Cl1 ±0.08, Cl2 ±0.08 μB.", "This is the lowest state found from nine collinear starts. On the structure relaxed from parallel spins, rougher runs with fewer k-points give the states these energies in meV per Cu, by the share of Cu–Cu pairs that are opposed: this order (half at 4.97 Å, half at 7.02 Å and none at 8.59 Å), −3.5; half at 4.97 Å, half at 7.02 Å and all at 8.59 Å, −3.4; half at 4.97 Å, half at 7.02 Å and half at 8.59 Å, −3.0; none at 4.97 Å, none at 7.02 Å and all at 8.59 Å, −0.1; parallel, 0; all at 4.97 Å, none at 7.02 Å and none at 8.59 Å, +23. With the full k-points, and relaxed only where that promised a gain, this state lies 5.6 meV per Cu below parallel spins. Relaxing this order promised next to no gain, so its structure is the one to which the parallel start relaxed. The list leaves out further states, from +12.5 up. In the list, the states at −0.1 and 0 are metals.", "Band gap (vdW-DF-cx): 0.31 eV, indirect. The least direct gap is 0.35 eV. That is in the zone of the magnetic cell, which is twice as large as the crystal's primitive cell and folds its bands."]}, "run_times": {"this_calculation": ["VASP, vdW-DF-cx single point, 8 runs (14 atoms): from 66 s (36 k-points, light settings) to 7.3 min (160 k-points, spin-polarised) on 16 vCPUs (AMD EPYC), summing to 25 min.", "VASP, vdW-DF-cx single point, 8 runs (28 atoms, spin-polarised): from 3.0 min (18 k-points, light settings) to 14 min (80 k-points) on 32 vCPUs (AMD EPYC), summing to 55 min.", "The learned potential PET-OMat, finite-difference Hessian to precondition DFT's relaxation (14 atoms): 11 s on 4 vCPUs (AMD EPYC).", "VASP, vdW-DF-cx relaxation (14 atoms, 75 k-points, spin-polarised, 8 steps): 29 min on 16 vCPUs (AMD EPYC).", "VASP, vdW-DF-cx single point with band energies (28 atoms, 80 k-points, bands at 68 k-points, spin-polarised): 29 min on 32 vCPUs (AMD EPYC).", "Together these used 59 vCPU-hours."]}}